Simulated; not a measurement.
{"formula": "VAl8", "space_group": "I4/mmm", "property": "magnetic ground state among collinear orders", "method": {"name": "r²SCAN", "program": "dft", "known_error": "On metals of V to Ni other than oxides and halides in our tests, it told rightly whether a magnet has a net moment or is an antiferromagnet in 82 of 96, made strong magnets' net moments 14% too large on average, and gave moments to 13 of 22 that have no magnetic order. Its competing phases and elements may have used any of our builds. Put on one zero, their energies agreed within 0.13 meV per atom in nine of ten, but about one magnetic run in fifty ended in another state."}, "notes": ["The moments are spins alone, and a site's is that within a sphere whose radius is about 0.4 of its atom's shortest bond.", "Plain r²SCAN's moments in the antiferromagnetic metals that we tested were about right where the measured ones are large, but 1 to 2 μB too high where those are about 2 μB or less. Plain r²SCAN also gives moments, small or large, to many metals that have no magnetic order."], "caution": "Some of these results are doubtful; see the notes after them.", "values": {"magnetic_order": "antiferromagnetic", "kind_of_order_is_decided_in_this_method": true, "net_moment_μB_per_formula_unit": 0.0, "site_moments_μB": {"V": [1.76, -1.76]}, "list_of_orders": [{"order": "the ground state's order (spins opposed in all of the V–V pairs at 3.83 Å and half at 6.35 Å)", "energy_meV_per_magnetic_atom": -16.3}, {"order": "parallel spins", "energy_meV_per_magnetic_atom": 0}, {"order": "spins opposed in none of the V–V pairs at 3.83 Å and half at 6.35 Å", "energy_meV_per_magnetic_atom": 55}, {"order": "spins opposed in none of the V–V pairs at 3.83 Å and all at 6.35 Å", "energy_meV_per_magnetic_atom": 93}]}, "structure": {"cell": {"a": 8.575, "c": 3.837}, "sites": [["V", "2a", 0, 0, 0], ["Al", "8h", 0.3381, 0.3381, 0], ["Al", "8i", 0.3275, 0, 0]], "relaxed_in": "r²SCAN", "starting_structure": "a calculated one from the Open Quantum Materials Database"}, "ground_state": {"method": "r²SCAN", "program": "dft", "energy_above_hull_meV_per_atom": 91}, "notes_on_the_results": {"notes": ["By their coarse meshes of k-points, the list's energies can be several meV off.", "Spins are opposed in all of the V–V pairs at 3.84 Å. The spins form alternating (101) layers, 3.5 Å apart.", "This is the lowest state found from five collinear starts. The list's distances and energies, per V, are from rougher runs with fewer k-points, on the structure relaxed from parallel spins. With the two compared states relaxed and with the full k-points, this state lies 22 meV per V below parallel spins. The list leaves out the state without moments, which lies at +155.", "In its magnetic order, a distortion strains the crystal by up to 1.5% and shifts atoms by up to 0.03 Å, which is averaged out in the structure that is given."]}}